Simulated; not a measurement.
{"series": "interstitial O in a stack of SiO₂ on the polar faces of 4H-SiC (model 3), by its depth at interface 1, the Si face, (0001), of 4H-SiC under SiO₂", "what_changes": "its depth, and with it the local bonds and strain, and the potential of any built-in field, which in a glass is an accident of this small cell", "about": "These values are gathered from the members' own records, and the series may have further members that aren't given here. A pair of members is compared in the methods that have both. The methods disagree on it if two put it in opposite orders, each by more than any stated margin, and it's otherwise too close to tell if one is within that margin. Signs are counted likewise. A percentage is null where the mean size is within the margin. Agreement between methods doesn't show that they're right.", "quantities": [{"quantity": "the formation energy of charge −2, in eV, with atoms exchanged with their elements and the Fermi level at the valence edge of 4H-SiC", "methods_and_checks": ["Plane-wave PAW DFT, with waves that fade out about a cutoff of 510 eV and end at 561, the one k-point (¼, ¼, ¼) and 0.01 eV of Gaussian smearing. The meta-GGA r²SCAN and the screened hybrid HSE06 each relaxed all the atoms, at a fixed lattice. Each cell is a periodic stack of 200 to 350 atoms or so, and a charge's images are corrected for in a model of layered dielectrics. Each charge has the lowest form that a search found near that site with the charge kept at the defect. Where a level lies outside the stack's gap, one of its charges is only metastable, and may lie several eV over a form that gives its carrier to the bands. A layer's band edges are calculated apart, in the same functional on a k-mesh, and lined up by the potential at its inner atoms. They are the bulk material's, and lack a thin layer's confinement, though a monolayer's are those of the lone sheet. A crystal's have r²SCAN's shift from spin–orbit coupling, which nothing else has, and a glass's lie in the tails of its bands. Against 10 measured levels of dangling bonds at Si and SiC under SiO₂, HSE06 was 0.58 eV off on average (28% of the gap). That failed our check, as it did no better between like cases than predicting no change. On Si its +1/0 levels were on average 0.31 eV too low (28%), and its 0/−1 levels 0.13 eV too high (12%). On SiC those of a C adatom over a second-layer C, which may not be the measured centre, were 2.01 eV too high (62%). On the hollow site, which was tried afterwards, its +1/0 level was 0.43 eV too low (13%), and its 0/−1 level 0.92 eV too high (28%). Against 46 measured levels of main-group defects in bulk crystals, placed in the middle of such stacks' channels, HSE06 gave a value for 43, and was 0.13 eV off on average (7% of the gap). That missed our marks, but beat predicting no change between like cases. Against 24 measured levels of transition metals placed likewise, HSE06 was 0.18 eV off on average (13% of the gap). That passed our check. Against 9 measured levels in insulators, which are less surely assigned, HSE06 gave a value for 7, and was 0.54 eV off on average (8% of the insulator's calculated gap), mostly too low. That missed our marks, but beat predicting no change between like cases. Against 36 measured valence offsets at insulators, HSE06 was 0.73 eV off on average (36% of their size), mostly too low. That missed our marks, but beat predicting no change between like cases. HSE06's isotropic hyperfine couplings were a median of 22% from 9 measured ones. That missed our marks, but beat predicting no change between like cases."], "members": [{"member": "7.0 Å into the 4H-SiC from interface 2, the C face, (000-1), of 4H-SiC under SiO₂ (started beside C98)", "note": "In a cell of twice the area, charge −1 didn't stay at the defect or gave no result, so it may be bound only by the small cell.", "HSE06": 6.3, "HISS": 6.93, "r²SCAN": 5.31}, {"member": "5.2 Å into the 4H-SiC from interface 1, the Si face, (0001), of 4H-SiC under SiO₂ (started beside C128)", "HSE06": 6.35, "HISS": 7.02, "r²SCAN": 5.34}, {"member": "0.9 Å into the amorphous SiO₂ from interface 1, the Si face, (0001), of 4H-SiC under SiO₂ (started beside O261)", "note": "In a cell of twice the area, charge −1 didn't stay at the defect or gave no result, so it may be bound only by the small cell.", "HSE06": 3.74, "HISS": 4.3, "r²SCAN": 2.63}, {"member": "0.9 Å into the amorphous SiO₂ from interface 1, the Si face, (0001), of 4H-SiC under SiO₂ (started beside O233)", "note": "In HSE06's charge −1 the defect's rebonding has left C181 short of a bond, about 5 Å away and 0.6 Å into the amorphous SiO₂ from interface 1, the Si face, (0001), of 4H-SiC under SiO₂. In charge −1 an unpaired electron is centred there. A carrier on such an atom counts as staying at the defect, but the place given and the model of the images don't follow it there. In HSE06's charge 0, −1 and −2 the added atom has pushed one of the stack's own over 2 Å away. The place given is the added atom's, and the trap may lie several Å from it.", "HSE06": 3.73, "HISS": 4.3, "r²SCAN": 2.61}, {"member": "2.6 Å into the amorphous SiO₂ from interface 1, the Si face, (0001), of 4H-SiC under SiO₂ (started beside O232)", "note": "In HSE06's charge 0 the added atom has pushed one of the stack's own over 2 Å away. The place given is the added atom's, and the trap may lie several Å from it.", "HSE06": 5.06, "HISS": 5.8, "r²SCAN": 3.93}, {"member": "3.0 Å into the amorphous SiO₂ from interface 1, the Si face, (0001), of 4H-SiC under SiO₂ (started beside O265)", "note": "In HSE06's charge 0 the added atom has displaced one of the stack's own, which leaves O261 as the interstitial. "}]}, {"quantity": "the formation energy of charge +1, in eV, with atoms exchanged with their elements and the Fermi level at the valence edge of 4H-SiC", "methods_and_checks": ["Plane-wave PAW DFT, with waves that fade out about a cutoff of 510 eV and end at 561, the one k-point (¼, ¼, ¼) and 0.01 eV of Gaussian smearing. The meta-GGA r²SCAN and the screened hybrid HSE06 each relaxed all the atoms, at a fixed lattice. Each cell is a periodic stack of 200 to 350 atoms or so, and a charge's images are corrected for in a model of layered dielectrics. Each charge has the lowest form that a search found near that site with the charge kept at the defect. Where a level lies outside the stack's gap, one of its charges is only metastable, and may lie several eV over a form that gives its carrier to the bands. A layer's band edges are calculated apart, in the same functional on a k-mesh, and lined up by the potential at its inner atoms. They are the bulk material's, and lack a thin layer's confinement, though a monolayer's are those of the lone sheet. A crystal's have r²SCAN's shift from spin–orbit coupling, which nothing else has, and a glass's lie in the tails of its bands. Against 10 measured levels of dangling bonds at Si and SiC under SiO₂, HSE06 was 0.58 eV off on average (28% of the gap). That failed our check, as it did no better between like cases than predicting no change. On Si its +1/0 levels were on average 0.31 eV too low (28%), and its 0/−1 levels 0.13 eV too high (12%). On SiC those of a C adatom over a second-layer C, which may not be the measured centre, were 2.01 eV too high (62%). On the hollow site, which was tried afterwards, its +1/0 level was 0.43 eV too low (13%), and its 0/−1 level 0.92 eV too high (28%). Against 46 measured levels of main-group defects in bulk crystals, placed in the middle of such stacks' channels, HSE06 gave a value for 43, and was 0.13 eV off on average (7% of the gap). That missed our marks, but beat predicting no change between like cases. Against 24 measured levels of transition metals placed likewise, HSE06 was 0.18 eV off on average (13% of the gap). That passed our check. Against 9 measured levels in insulators, which are less surely assigned, HSE06 gave a value for 7, and was 0.54 eV off on average (8% of the insulator's calculated gap), mostly too low. That missed our marks, but beat predicting no change between like cases. Against 36 measured valence offsets at insulators, HSE06 was 0.73 eV off on average (36% of their size), mostly too low. That missed our marks, but beat predicting no change between like cases. HSE06's isotropic hyperfine couplings were a median of 22% from 9 measured ones. That missed our marks, but beat predicting no change between like cases."], "members": [{"member": "6.9 Å into the 4H-SiC from interface 1, the Si face, (0001), of 4H-SiC under SiO₂ (started beside C98)", "note": "In a cell of twice the area, charge −1 didn't stay at the defect or gave no result, so it may be bound only by the small cell.", "HSE06": 0.66, "HISS": 0.13, "r²SCAN": 0.92}, {"member": "0.7 Å into the amorphous SiO₂ from interface 1, the Si face, (0001), of 4H-SiC under SiO₂ (started beside O261)", "note": "In a cell of twice the area, charge −1 didn't stay at the defect or gave no result, so it may be bound only by the small cell.", "HSE06": -3.86, "HISS": -4.44, "r²SCAN": -3.6}], "agreement": {"margin": 0.05, "all methods": {"on_each_member's_sign": {"agree": 2, "disagree": 0}, "on_each_pair's_order": {"agree": 1, "disagree": 0}}, "HISS against HSE06": {"on_each_member's_sign": {"agree": 2, "disagree": 0}, "on_each_pair's_order": {"agree": 1, "disagree": 0}, "mean_difference": -0.555, "mean_absolute_difference_as_percent_of_the_mean_size": 24.6, "mean_absolute_difference_in_changes_between_members_as_percent_of_their_mean_size": 1.1}, "r²SCAN against HSE06": {"on_each_member's_sign": {"agree": 2, "disagree": 0}, "on_each_pair's_order": {"agree": 1, "disagree": 0}, "mean_difference": 0.26, "mean_absolute_difference_as_percent_of_the_mean_size": 11.5, "mean_absolute_difference_in_changes_between_members_as_percent_of_their_mean_size": 0.0}}}, {"quantity": "the level +2/+1, in eV over the valence edge of 4H-SiC", "methods_and_checks": ["Plane-wave PAW DFT, with waves that fade out about a cutoff of 510 eV and end at 561, the one k-point (¼, ¼, ¼) and 0.01 eV of Gaussian smearing. The meta-GGA r²SCAN and the screened hybrid HSE06 each relaxed all the atoms, at a fixed lattice. Each cell is a periodic stack of 200 to 350 atoms or so, and a charge's images are corrected for in a model of layered dielectrics. Each charge has the lowest form that a search found near that site with the charge kept at the defect. Where a level lies outside the stack's gap, one of its charges is only metastable, and may lie several eV over a form that gives its carrier to the bands. A layer's band edges are calculated apart, in the same functional on a k-mesh, and lined up by the potential at its inner atoms. They are the bulk material's, and lack a thin layer's confinement, though a monolayer's are those of the lone sheet. A crystal's have r²SCAN's shift from spin–orbit coupling, which nothing else has, and a glass's lie in the tails of its bands. Against 10 measured levels of dangling bonds at Si and SiC under SiO₂, HSE06 was 0.58 eV off on average (28% of the gap). That failed our check, as it did no better between like cases than predicting no change. On Si its +1/0 levels were on average 0.31 eV too low (28%), and its 0/−1 levels 0.13 eV too high (12%). On SiC those of a C adatom over a second-layer C, which may not be the measured centre, were 2.01 eV too high (62%). On the hollow site, which was tried afterwards, its +1/0 level was 0.43 eV too low (13%), and its 0/−1 level 0.92 eV too high (28%). Against 46 measured levels of main-group defects in bulk crystals, placed in the middle of such stacks' channels, HSE06 gave a value for 43, and was 0.13 eV off on average (7% of the gap). That missed our marks, but beat predicting no change between like cases. Against 24 measured levels of transition metals placed likewise, HSE06 was 0.18 eV off on average (13% of the gap). That passed our check. Against 9 measured levels in insulators, which are less surely assigned, HSE06 gave a value for 7, and was 0.54 eV off on average (8% of the insulator's calculated gap), mostly too low. That missed our marks, but beat predicting no change between like cases. Against 36 measured valence offsets at insulators, HSE06 was 0.73 eV off on average (36% of their size), mostly too low. That missed our marks, but beat predicting no change between like cases. HSE06's isotropic hyperfine couplings were a median of 22% from 9 measured ones. That missed our marks, but beat predicting no change between like cases."], "members": [{"member": "in charge +2, 6.8 Å into the 4H-SiC from interface 1, the Si face, (0001), of 4H-SiC under SiO₂; in charge +1, 6.9 Å into the 4H-SiC from interface 1, the Si face, (0001), of 4H-SiC under SiO₂ (started beside C98)", "note": "In a cell of twice the area, charge −1 didn't stay at the defect or gave no result, so it may be bound only by the small cell.", "HSE06": -0.25, "HISS": -0.2, "TASK": -0.47, "r²SCAN": -0.49}, {"member": "in charge +2, 0.7 Å into the amorphous SiO₂ from interface 1, the Si face, (0001), of 4H-SiC under SiO₂; in charge +1, 0.7 Å into the amorphous SiO₂ from interface 1, the Si face, (0001), of 4H-SiC under SiO₂ (started beside O261)", "note": "In HSE06 these two charges are never the lowest together. In a cell of twice the area, charge −1 didn't stay at the defect or gave no result, so it may be bound only by the small cell.", "HSE06": 0.62, "HISS": 0.93, "TASK": 0.21, "r²SCAN": 0.11}], "agreement": {"margin": 0.05, "HISS against HSE06": {"on_each_member's_sign": {"agree": 2, "disagree": 0}, "on_each_pair's_order": {"agree": 1, "disagree": 0}, "mean_difference": 0.18, "mean_absolute_difference_as_percent_of_the_mean_size": 41.4, "mean_absolute_difference_in_changes_between_members_as_percent_of_their_mean_size": 29.9}, "TASK against HSE06": {"on_each_member's_sign": {"agree": 2, "disagree": 0}, "on_each_pair's_order": {"agree": 1, "disagree": 0}, "mean_difference": -0.315, "mean_absolute_difference_as_percent_of_the_mean_size": 72.4, "mean_absolute_difference_in_changes_between_members_as_percent_of_their_mean_size": 21.8}, "r²SCAN against HSE06": {"on_each_member's_sign": {"agree": 2, "disagree": 0}, "on_each_pair's_order": {"agree": 1, "disagree": 0}, "mean_difference": -0.375, "mean_absolute_difference_as_percent_of_the_mean_size": 86.2, "mean_absolute_difference_in_changes_between_members_as_percent_of_their_mean_size": 31.0}}}, {"quantity": "the formation energy of charge +2, in eV, with atoms exchanged with their elements and the Fermi level at the valence edge of 4H-SiC", "methods_and_checks": ["Plane-wave PAW DFT, with waves that fade out about a cutoff of 510 eV and end at 561, the one k-point (¼, ¼, ¼) and 0.01 eV of Gaussian smearing. The meta-GGA r²SCAN and the screened hybrid HSE06 each relaxed all the atoms, at a fixed lattice. Each cell is a periodic stack of 200 to 350 atoms or so, and a charge's images are corrected for in a model of layered dielectrics. Each charge has the lowest form that a search found near that site with the charge kept at the defect. Where a level lies outside the stack's gap, one of its charges is only metastable, and may lie several eV over a form that gives its carrier to the bands. A layer's band edges are calculated apart, in the same functional on a k-mesh, and lined up by the potential at its inner atoms. They are the bulk material's, and lack a thin layer's confinement, though a monolayer's are those of the lone sheet. A crystal's have r²SCAN's shift from spin–orbit coupling, which nothing else has, and a glass's lie in the tails of its bands. Against 10 measured levels of dangling bonds at Si and SiC under SiO₂, HSE06 was 0.58 eV off on average (28% of the gap). That failed our check, as it did no better between like cases than predicting no change. On Si its +1/0 levels were on average 0.31 eV too low (28%), and its 0/−1 levels 0.13 eV too high (12%). On SiC those of a C adatom over a second-layer C, which may not be the measured centre, were 2.01 eV too high (62%). On the hollow site, which was tried afterwards, its +1/0 level was 0.43 eV too low (13%), and its 0/−1 level 0.92 eV too high (28%). Against 46 measured levels of main-group defects in bulk crystals, placed in the middle of such stacks' channels, HSE06 gave a value for 43, and was 0.13 eV off on average (7% of the gap). That missed our marks, but beat predicting no change between like cases. Against 24 measured levels of transition metals placed likewise, HSE06 was 0.18 eV off on average (13% of the gap). That passed our check. Against 9 measured levels in insulators, which are less surely assigned, HSE06 gave a value for 7, and was 0.54 eV off on average (8% of the insulator's calculated gap), mostly too low. That missed our marks, but beat predicting no change between like cases. Against 36 measured valence offsets at insulators, HSE06 was 0.73 eV off on average (36% of their size), mostly too low. That missed our marks, but beat predicting no change between like cases. HSE06's isotropic hyperfine couplings were a median of 22% from 9 measured ones. That missed our marks, but beat predicting no change between like cases."], "members": [{"member": "6.8 Å into the 4H-SiC from interface 1, the Si face, (0001), of 4H-SiC under SiO₂ (started beside C98)", "note": "In a cell of twice the area, charge −1 didn't stay at the defect or gave no result, so it may be bound only by the small cell.", "HSE06": 0.91, "HISS": 0.33, "r²SCAN": 1.41}, {"member": "0.7 Å into the amorphous SiO₂ from interface 1, the Si face, (0001), of 4H-SiC under SiO₂ (started beside O261)", "note": "In a cell of twice the area, charge −1 didn't stay at the defect or gave no result, so it may be bound only by the small cell.", "HSE06": -4.48, "HISS": -5.37, "r²SCAN": -3.71}], "agreement": {"margin": 0.05, "all methods": {"on_each_member's_sign": {"agree": 2, "disagree": 0}, "on_each_pair's_order": {"agree": 1, "disagree": 0}}, "HISS against HSE06": {"on_each_member's_sign": {"agree": 2, "disagree": 0}, "on_each_pair's_order": {"agree": 1, "disagree": 0}, "mean_difference": -0.735, "mean_absolute_difference_as_percent_of_the_mean_size": 27.3, "mean_absolute_difference_in_changes_between_members_as_percent_of_their_mean_size": 5.8}, "r²SCAN against HSE06": {"on_each_member's_sign": {"agree": 2, "disagree": 0}, "on_each_pair's_order": {"agree": 1, "disagree": 0}, "mean_difference": 0.635, "mean_absolute_difference_as_percent_of_the_mean_size": 23.6, "mean_absolute_difference_in_changes_between_members_as_percent_of_their_mean_size": 5.0}}}, {"quantity": "the level 0/−2, in eV over the valence edge of 4H-SiC", "methods_and_checks": ["Plane-wave PAW DFT, with waves that fade out about a cutoff of 510 eV and end at 561, the one k-point (¼, ¼, ¼) and 0.01 eV of Gaussian smearing. The meta-GGA r²SCAN and the screened hybrid HSE06 each relaxed all the atoms, at a fixed lattice. Each cell is a periodic stack of 200 to 350 atoms or so, and a charge's images are corrected for in a model of layered dielectrics. Each charge has the lowest form that a search found near that site with the charge kept at the defect. Where a level lies outside the stack's gap, one of its charges is only metastable, and may lie several eV over a form that gives its carrier to the bands. A layer's band edges are calculated apart, in the same functional on a k-mesh, and lined up by the potential at its inner atoms. They are the bulk material's, and lack a thin layer's confinement, though a monolayer's are those of the lone sheet. A crystal's have r²SCAN's shift from spin–orbit coupling, which nothing else has, and a glass's lie in the tails of its bands. Against 10 measured levels of dangling bonds at Si and SiC under SiO₂, HSE06 was 0.58 eV off on average (28% of the gap). That failed our check, as it did no better between like cases than predicting no change. On Si its +1/0 levels were on average 0.31 eV too low (28%), and its 0/−1 levels 0.13 eV too high (12%). On SiC those of a C adatom over a second-layer C, which may not be the measured centre, were 2.01 eV too high (62%). On the hollow site, which was tried afterwards, its +1/0 level was 0.43 eV too low (13%), and its 0/−1 level 0.92 eV too high (28%). Against 46 measured levels of main-group defects in bulk crystals, placed in the middle of such stacks' channels, HSE06 gave a value for 43, and was 0.13 eV off on average (7% of the gap). That missed our marks, but beat predicting no change between like cases. Against 24 measured levels of transition metals placed likewise, HSE06 was 0.18 eV off on average (13% of the gap). That passed our check. Against 9 measured levels in insulators, which are less surely assigned, HSE06 gave a value for 7, and was 0.54 eV off on average (8% of the insulator's calculated gap), mostly too low. That missed our marks, but beat predicting no change between like cases. Against 36 measured valence offsets at insulators, HSE06 was 0.73 eV off on average (36% of their size), mostly too low. That missed our marks, but beat predicting no change between like cases. HSE06's isotropic hyperfine couplings were a median of 22% from 9 measured ones. That missed our marks, but beat predicting no change between like cases."], "members": [{"member": "in charge 0, 5.6 Å into the 4H-SiC from interface 1, the Si face, (0001), of 4H-SiC under SiO₂; in charge −2, 7.0 Å into the 4H-SiC from interface 2, the C face, (000-1), of 4H-SiC under SiO₂ (started beside C98)", "note": "In a cell of twice the area, charge −1 didn't stay at the defect or gave no result, so it may be bound only by the small cell.", "HSE06": 2.68, "HISS": 3.1, "TASK": 2.21, "r²SCAN": 2.18}, {"member": "in charge 0, 4.6 Å into the 4H-SiC from interface 1, the Si face, (0001), of 4H-SiC under SiO₂; in charge −2, 5.2 Å into the 4H-SiC from interface 1, the Si face, (0001), of 4H-SiC under SiO₂ (started beside C128)", "HSE06": 2.8, "HISS": 3.19, "TASK": 2.49, "r²SCAN": 2.34}, {"member": "in charge 0, 1.0 Å into the amorphous SiO₂ from interface 1, the Si face, (0001), of 4H-SiC under SiO₂; in charge −2, 0.9 Å into the amorphous SiO₂ from interface 1, the Si face, (0001), of 4H-SiC under SiO₂ (started beside O233)", "note": "In HSE06's charge −1 the defect's rebonding has left C181 short of a bond, about 5 Å away and 0.6 Å into the amorphous SiO₂ from interface 1, the Si face, (0001), of 4H-SiC under SiO₂. In charge −1 an unpaired electron is centred there. A carrier on such an atom counts as staying at the defect, but the place given and the model of the images don't follow it there. In HSE06's charge 0, −1 and −2 the added atom has pushed one of the stack's own over 2 Å away. The place given is the added atom's, and the trap may lie several Å from it.", "HSE06": 3.66, "HISS": 4.08, "TASK": 3.27, "r²SCAN": 3.13}, {"member": "in charge 0, 0.3 Å into the 4H-SiC from interface 1, the Si face, (0001), of 4H-SiC under SiO₂; in charge −2, 3.0 Å into the amorphous SiO₂ from interface 1, the Si face, (0001), of 4H-SiC under SiO₂ (started beside O265)", "note": "In HSE06's charge 0 the added atom has displaced one of the stack's own, which leaves O261 as the interstitial. "}]}, {"quantity": "the level −1/−2, in eV over the valence edge of 4H-SiC", "methods_and_checks": ["Plane-wave PAW DFT, with waves that fade out about a cutoff of 510 eV and end at 561, the one k-point (¼, ¼, ¼) and 0.01 eV of Gaussian smearing. The meta-GGA r²SCAN and the screened hybrid HSE06 each relaxed all the atoms, at a fixed lattice. Each cell is a periodic stack of 200 to 350 atoms or so, and a charge's images are corrected for in a model of layered dielectrics. Each charge has the lowest form that a search found near that site with the charge kept at the defect. Where a level lies outside the stack's gap, one of its charges is only metastable, and may lie several eV over a form that gives its carrier to the bands. A layer's band edges are calculated apart, in the same functional on a k-mesh, and lined up by the potential at its inner atoms. They are the bulk material's, and lack a thin layer's confinement, though a monolayer's are those of the lone sheet. A crystal's have r²SCAN's shift from spin–orbit coupling, which nothing else has, and a glass's lie in the tails of its bands. Against 10 measured levels of dangling bonds at Si and SiC under SiO₂, HSE06 was 0.58 eV off on average (28% of the gap). That failed our check, as it did no better between like cases than predicting no change. On Si its +1/0 levels were on average 0.31 eV too low (28%), and its 0/−1 levels 0.13 eV too high (12%). On SiC those of a C adatom over a second-layer C, which may not be the measured centre, were 2.01 eV too high (62%). On the hollow site, which was tried afterwards, its +1/0 level was 0.43 eV too low (13%), and its 0/−1 level 0.92 eV too high (28%). Against 46 measured levels of main-group defects in bulk crystals, placed in the middle of such stacks' channels, HSE06 gave a value for 43, and was 0.13 eV off on average (7% of the gap). That missed our marks, but beat predicting no change between like cases. Against 24 measured levels of transition metals placed likewise, HSE06 was 0.18 eV off on average (13% of the gap). That passed our check. Against 9 measured levels in insulators, which are less surely assigned, HSE06 gave a value for 7, and was 0.54 eV off on average (8% of the insulator's calculated gap), mostly too low. That missed our marks, but beat predicting no change between like cases. Against 36 measured valence offsets at insulators, HSE06 was 0.73 eV off on average (36% of their size), mostly too low. That missed our marks, but beat predicting no change between like cases. HSE06's isotropic hyperfine couplings were a median of 22% from 9 measured ones. That missed our marks, but beat predicting no change between like cases."], "members": [{"member": "in charge −1, 5.6 Å into the 4H-SiC from interface 1, the Si face, (0001), of 4H-SiC under SiO₂; in charge −2, 7.0 Å into the 4H-SiC from interface 2, the C face, (000-1), of 4H-SiC under SiO₂ (started beside C98)", "note": "In HSE06 these two charges are never the lowest together. In a cell of twice the area, charge −1 didn't stay at the defect or gave no result, so it may be bound only by the small cell.", "HSE06": 1.76, "HISS": 2.09, "TASK": 1.05, "r²SCAN": 1.3}, {"member": "in charge −1, 4.7 Å into the 4H-SiC from interface 1, the Si face, (0001), of 4H-SiC under SiO₂; in charge −2, 5.2 Å into the 4H-SiC from interface 1, the Si face, (0001), of 4H-SiC under SiO₂ (started beside C128)", "note": "In HSE06 these two charges are never the lowest together.", "HISS": 2.43, "TASK": 1.7, "r²SCAN": 1.72}, {"member": "in charge −1, 0.7 Å into the amorphous SiO₂ from interface 1, the Si face, (0001), of 4H-SiC under SiO₂; in charge −2, 0.9 Å into the amorphous SiO₂ from interface 1, the Si face, (0001), of 4H-SiC under SiO₂ (started beside O261)", "note": "In a cell of twice the area, charge −1 didn't stay at the defect or gave no result, so it may be bound only by the small cell.", "HSE06": 3.73, "HISS": 4.01, "TASK": 3.21, "r²SCAN": 3.24}, {"member": "in charge −1, 0.9 Å into the amorphous SiO₂ from interface 1, the Si face, (0001), of 4H-SiC under SiO₂; in charge −2, 0.9 Å into the amorphous SiO₂ from interface 1, the Si face, (0001), of 4H-SiC under SiO₂ (started beside O233)", "note": "In HSE06 these two charges are never the lowest together. In HSE06's charge −1 the defect's rebonding has left C181 short of a bond, about 5 Å away and 0.6 Å into the amorphous SiO₂ from interface 1, the Si face, (0001), of 4H-SiC under SiO₂. In charge −1 an unpaired electron is centred there. A carrier on such an atom counts as staying at the defect, but the place given and the model of the images don't follow it there. In HSE06's charge 0, −1 and −2 the added atom has pushed one of the stack's own over 2 Å away. The place given is the added atom's, and the trap may lie several Å from it."}, {"member": "in charge −1, 2.7 Å into the amorphous SiO₂ from interface 1, the Si face, (0001), of 4H-SiC under SiO₂; in charge −2, 2.6 Å into the amorphous SiO₂ from interface 1, the Si face, (0001), of 4H-SiC under SiO₂ (started beside O232)", "note": "In HSE06's charge 0 the added atom has pushed one of the stack's own over 2 Å away. The place given is the added atom's, and the trap may lie several Å from it.", "HSE06": 2.01, "HISS": 2.5, "TASK": 1.83, "r²SCAN": 1.56}, {"member": "in charge −1, 2.9 Å into the amorphous SiO₂ from interface 1, the Si face, (0001), of 4H-SiC under SiO₂; in charge −2, 3.0 Å into the amorphous SiO₂ from interface 1, the Si face, (0001), of 4H-SiC under SiO₂ (started beside O265)", "note": "In HSE06 these two charges are never the lowest together. In HSE06's charge 0 the added atom has displaced one of the stack's own, which leaves O261 as the interstitial. "}]}, {"quantity": "the level +1/0, in eV over the valence edge of 4H-SiC", "methods_and_checks": ["Plane-wave PAW DFT, with waves that fade out about a cutoff of 510 eV and end at 561, the one k-point (¼, ¼, ¼) and 0.01 eV of Gaussian smearing. The meta-GGA r²SCAN and the screened hybrid HSE06 each relaxed all the atoms, at a fixed lattice. Each cell is a periodic stack of 200 to 350 atoms or so, and a charge's images are corrected for in a model of layered dielectrics. Each charge has the lowest form that a search found near that site with the charge kept at the defect. Where a level lies outside the stack's gap, one of its charges is only metastable, and may lie several eV over a form that gives its carrier to the bands. A layer's band edges are calculated apart, in the same functional on a k-mesh, and lined up by the potential at its inner atoms. They are the bulk material's, and lack a thin layer's confinement, though a monolayer's are those of the lone sheet. A crystal's have r²SCAN's shift from spin–orbit coupling, which nothing else has, and a glass's lie in the tails of its bands. Against 10 measured levels of dangling bonds at Si and SiC under SiO₂, HSE06 was 0.58 eV off on average (28% of the gap). That failed our check, as it did no better between like cases than predicting no change. On Si its +1/0 levels were on average 0.31 eV too low (28%), and its 0/−1 levels 0.13 eV too high (12%). On SiC those of a C adatom over a second-layer C, which may not be the measured centre, were 2.01 eV too high (62%). On the hollow site, which was tried afterwards, its +1/0 level was 0.43 eV too low (13%), and its 0/−1 level 0.92 eV too high (28%). Against 46 measured levels of main-group defects in bulk crystals, placed in the middle of such stacks' channels, HSE06 gave a value for 43, and was 0.13 eV off on average (7% of the gap). That missed our marks, but beat predicting no change between like cases. Against 24 measured levels of transition metals placed likewise, HSE06 was 0.18 eV off on average (13% of the gap). That passed our check. Against 9 measured levels in insulators, which are less surely assigned, HSE06 gave a value for 7, and was 0.54 eV off on average (8% of the insulator's calculated gap), mostly too low. That missed our marks, but beat predicting no change between like cases. Against 36 measured valence offsets at insulators, HSE06 was 0.73 eV off on average (36% of their size), mostly too low. That missed our marks, but beat predicting no change between like cases. HSE06's isotropic hyperfine couplings were a median of 22% from 9 measured ones. That missed our marks, but beat predicting no change between like cases."], "members": [{"member": "in charge +1, 6.9 Å into the 4H-SiC from interface 1, the Si face, (0001), of 4H-SiC under SiO₂; in charge 0, 5.6 Å into the 4H-SiC from interface 1, the Si face, (0001), of 4H-SiC under SiO₂ (started beside C98)", "note": "In a cell of twice the area, charge −1 didn't stay at the defect or gave no result, so it may be bound only by the small cell.", "HSE06": 0.28, "HISS": 0.61, "TASK": 0.08, "r²SCAN": 0.02}, {"member": "in charge +1, 0.7 Å into the amorphous SiO₂ from interface 1, the Si face, (0001), of 4H-SiC under SiO₂; in charge 0, 0.7 Å into the amorphous SiO₂ from interface 1, the Si face, (0001), of 4H-SiC under SiO₂ (started beside O261)", "note": "In HSE06 these two charges are never the lowest together. In a cell of twice the area, charge −1 didn't stay at the defect or gave no result, so it may be bound only by the small cell.", "HSE06": 0.28, "HISS": 0.58, "TASK": -0.13, "r²SCAN": -0.04}], "agreement": {"margin": 0.05, "HISS against HSE06": {"on_each_member's_sign": {"agree": 2, "disagree": 0}, "on_each_pair's_order": {"agree": 0, "disagree": 0, "too_close_to_tell": 1}, "mean_difference": 0.315, "mean_absolute_difference_as_percent_of_the_mean_size": 112.5, "mean_absolute_difference_in_changes_between_members_as_percent_of_their_mean_size": null}, "TASK against HSE06": {"on_each_member's_sign": {"agree": 1, "disagree": 1}, "on_each_pair's_order": {"agree": 0, "disagree": 0, "too_close_to_tell": 1}, "mean_difference": -0.305, "mean_absolute_difference_as_percent_of_the_mean_size": 108.9, "mean_absolute_difference_in_changes_between_members_as_percent_of_their_mean_size": null}, "r²SCAN against HSE06": {"on_each_member's_sign": {"agree": 0, "disagree": 0, "too_close_to_tell": 2}, "on_each_pair's_order": {"agree": 0, "disagree": 0, "too_close_to_tell": 1}, "mean_difference": -0.29, "mean_absolute_difference_as_percent_of_the_mean_size": 103.6, "mean_absolute_difference_in_changes_between_members_as_percent_of_their_mean_size": null}}}, {"quantity": "the formation energy of charge 0, in eV, with atoms exchanged with their elements", "methods_and_checks": ["Plane-wave PAW DFT, with waves that fade out about a cutoff of 510 eV and end at 561, the one k-point (¼, ¼, ¼) and 0.01 eV of Gaussian smearing. The meta-GGA r²SCAN and the screened hybrid HSE06 each relaxed all the atoms, at a fixed lattice. Each cell is a periodic stack of 200 to 350 atoms or so, and a charge's images are corrected for in a model of layered dielectrics. Each charge has the lowest form that a search found near that site with the charge kept at the defect. Where a level lies outside the stack's gap, one of its charges is only metastable, and may lie several eV over a form that gives its carrier to the bands. A layer's band edges are calculated apart, in the same functional on a k-mesh, and lined up by the potential at its inner atoms. They are the bulk material's, and lack a thin layer's confinement, though a monolayer's are those of the lone sheet. A crystal's have r²SCAN's shift from spin–orbit coupling, which nothing else has, and a glass's lie in the tails of its bands. Against 10 measured levels of dangling bonds at Si and SiC under SiO₂, HSE06 was 0.58 eV off on average (28% of the gap). That failed our check, as it did no better between like cases than predicting no change. On Si its +1/0 levels were on average 0.31 eV too low (28%), and its 0/−1 levels 0.13 eV too high (12%). On SiC those of a C adatom over a second-layer C, which may not be the measured centre, were 2.01 eV too high (62%). On the hollow site, which was tried afterwards, its +1/0 level was 0.43 eV too low (13%), and its 0/−1 level 0.92 eV too high (28%). Against 46 measured levels of main-group defects in bulk crystals, placed in the middle of such stacks' channels, HSE06 gave a value for 43, and was 0.13 eV off on average (7% of the gap). That missed our marks, but beat predicting no change between like cases. Against 24 measured levels of transition metals placed likewise, HSE06 was 0.18 eV off on average (13% of the gap). That passed our check. Against 9 measured levels in insulators, which are less surely assigned, HSE06 gave a value for 7, and was 0.54 eV off on average (8% of the insulator's calculated gap), mostly too low. That missed our marks, but beat predicting no change between like cases. Against 36 measured valence offsets at insulators, HSE06 was 0.73 eV off on average (36% of their size), mostly too low. That missed our marks, but beat predicting no change between like cases. HSE06's isotropic hyperfine couplings were a median of 22% from 9 measured ones. That missed our marks, but beat predicting no change between like cases."], "members": [{"member": "5.6 Å into the 4H-SiC from interface 1, the Si face, (0001), of 4H-SiC under SiO₂ (started beside C98)", "note": "In a cell of twice the area, charge −1 didn't stay at the defect or gave no result, so it may be bound only by the small cell."}, {"member": "4.6 Å into the 4H-SiC from interface 1, the Si face, (0001), of 4H-SiC under SiO₂ (started beside C128)", "HSE06": 0.75, "HISS": 0.65, "r²SCAN": 0.65}, {"member": "0.3 Å into the 4H-SiC from interface 1, the Si face, (0001), of 4H-SiC under SiO₂ (started beside O265)", "note": "In HSE06's charge 0 the added atom has displaced one of the stack's own, which leaves O261 as the interstitial. ", "HSE06": 1.0}, {"member": "0.1 Å into the 4H-SiC from interface 1, the Si face, (0001), of 4H-SiC under SiO₂ (started beside C155)", "HISS": -1.1}, {"member": "0.7 Å into the amorphous SiO₂ from interface 1, the Si face, (0001), of 4H-SiC under SiO₂ (started beside O261)", "note": "In a cell of twice the area, charge −1 didn't stay at the defect or gave no result, so it may be bound only by the small cell.", "HSE06": -3.58, "HISS": -3.86, "r²SCAN": -3.64}, {"member": "1.0 Å into the amorphous SiO₂ from interface 1, the Si face, (0001), of 4H-SiC under SiO₂ (started beside O233)", "note": "In HSE06's charge −1 the defect's rebonding has left C181 short of a bond, about 5 Å away and 0.6 Å into the amorphous SiO₂ from interface 1, the Si face, (0001), of 4H-SiC under SiO₂. In charge −1 an unpaired electron is centred there. A carrier on such an atom counts as staying at the defect, but the place given and the model of the images don't follow it there. In HSE06's charge 0, −1 and −2 the added atom has pushed one of the stack's own over 2 Å away. The place given is the added atom's, and the trap may lie several Å from it.", "HSE06": -3.58, "HISS": -3.86, "r²SCAN": -3.64}, {"member": "2.8 Å into the amorphous SiO₂ from interface 1, the Si face, (0001), of 4H-SiC under SiO₂ (started beside O232)", "note": "In HSE06's charge 0 the added atom has pushed one of the stack's own over 2 Å away. The place given is the added atom's, and the trap may lie several Å from it.", "HSE06": 1.66, "HISS": 1.65, "r²SCAN": 1.54}]}, {"quantity": "the level 0/−1, in eV over the valence edge of 4H-SiC", "methods_and_checks": ["Plane-wave PAW DFT, with waves that fade out about a cutoff of 510 eV and end at 561, the one k-point (¼, ¼, ¼) and 0.01 eV of Gaussian smearing. The meta-GGA r²SCAN and the screened hybrid HSE06 each relaxed all the atoms, at a fixed lattice. Each cell is a periodic stack of 200 to 350 atoms or so, and a charge's images are corrected for in a model of layered dielectrics. Each charge has the lowest form that a search found near that site with the charge kept at the defect. Where a level lies outside the stack's gap, one of its charges is only metastable, and may lie several eV over a form that gives its carrier to the bands. A layer's band edges are calculated apart, in the same functional on a k-mesh, and lined up by the potential at its inner atoms. They are the bulk material's, and lack a thin layer's confinement, though a monolayer's are those of the lone sheet. A crystal's have r²SCAN's shift from spin–orbit coupling, which nothing else has, and a glass's lie in the tails of its bands. Against 10 measured levels of dangling bonds at Si and SiC under SiO₂, HSE06 was 0.58 eV off on average (28% of the gap). That failed our check, as it did no better between like cases than predicting no change. On Si its +1/0 levels were on average 0.31 eV too low (28%), and its 0/−1 levels 0.13 eV too high (12%). On SiC those of a C adatom over a second-layer C, which may not be the measured centre, were 2.01 eV too high (62%). On the hollow site, which was tried afterwards, its +1/0 level was 0.43 eV too low (13%), and its 0/−1 level 0.92 eV too high (28%). Against 46 measured levels of main-group defects in bulk crystals, placed in the middle of such stacks' channels, HSE06 gave a value for 43, and was 0.13 eV off on average (7% of the gap). That missed our marks, but beat predicting no change between like cases. Against 24 measured levels of transition metals placed likewise, HSE06 was 0.18 eV off on average (13% of the gap). That passed our check. Against 9 measured levels in insulators, which are less surely assigned, HSE06 gave a value for 7, and was 0.54 eV off on average (8% of the insulator's calculated gap), mostly too low. That missed our marks, but beat predicting no change between like cases. Against 36 measured valence offsets at insulators, HSE06 was 0.73 eV off on average (36% of their size), mostly too low. That missed our marks, but beat predicting no change between like cases. HSE06's isotropic hyperfine couplings were a median of 22% from 9 measured ones. That missed our marks, but beat predicting no change between like cases."], "members": [{"member": "in charge 0, 5.6 Å into the 4H-SiC from interface 1, the Si face, (0001), of 4H-SiC under SiO₂; in charge −1, 5.6 Å into the 4H-SiC from interface 1, the Si face, (0001), of 4H-SiC under SiO₂ (started beside C98)", "note": "In HSE06 these two charges are never the lowest together. In a cell of twice the area, charge −1 didn't stay at the defect or gave no result, so it may be bound only by the small cell.", "HSE06": 3.59, "HISS": 4.1, "TASK": 3.37, "r²SCAN": 3.07}, {"member": "in charge 0, 4.6 Å into the 4H-SiC from interface 1, the Si face, (0001), of 4H-SiC under SiO₂; in charge −1, 4.7 Å into the 4H-SiC from interface 1, the Si face, (0001), of 4H-SiC under SiO₂ (started beside C128)", "note": "In HSE06 these two charges are never the lowest together.", "HSE06": 3.46, "HISS": 3.94, "TASK": 3.28}, {"member": "in charge 0, 0.7 Å into the amorphous SiO₂ from interface 1, the Si face, (0001), of 4H-SiC under SiO₂; in charge −1, 0.7 Å into the amorphous SiO₂ from interface 1, the Si face, (0001), of 4H-SiC under SiO₂ (started beside O261)", "note": "In a cell of twice the area, charge −1 didn't stay at the defect or gave no result, so it may be bound only by the small cell.", "HSE06": 3.59, "HISS": 4.14, "TASK": 3.34, "r²SCAN": 3.03}, {"member": "in charge 0, 1.0 Å into the amorphous SiO₂ from interface 1, the Si face, (0001), of 4H-SiC under SiO₂; in charge −1, 0.9 Å into the amorphous SiO₂ from interface 1, the Si face, (0001), of 4H-SiC under SiO₂ (started beside O233)", "note": "In HSE06 these two charges are never the lowest together. In HSE06's charge −1 the defect's rebonding has left C181 short of a bond, about 5 Å away and 0.6 Å into the amorphous SiO₂ from interface 1, the Si face, (0001), of 4H-SiC under SiO₂. In charge −1 an unpaired electron is centred there. A carrier on such an atom counts as staying at the defect, but the place given and the model of the images don't follow it there. In HSE06's charge 0, −1 and −2 the added atom has pushed one of the stack's own over 2 Å away. The place given is the added atom's, and the trap may lie several Å from it."}, {"member": "in charge 0, 0.3 Å into the 4H-SiC from interface 1, the Si face, (0001), of 4H-SiC under SiO₂; in charge −1, 2.9 Å into the amorphous SiO₂ from interface 1, the Si face, (0001), of 4H-SiC under SiO₂ (started beside O265)", "note": "In HSE06 these two charges are never the lowest together. In HSE06's charge 0 the added atom has displaced one of the stack's own, which leaves O261 as the interstitial. "}, {"member": "in charge 0, 2.8 Å into the amorphous SiO₂ from interface 1, the Si face, (0001), of 4H-SiC under SiO₂; in charge −1, 2.7 Å into the amorphous SiO₂ from interface 1, the Si face, (0001), of 4H-SiC under SiO₂ (started beside O232)", "note": "In HSE06's charge 0 the added atom has pushed one of the stack's own over 2 Å away. The place given is the added atom's, and the trap may lie several Å from it.", "HSE06": 1.39, "HISS": 1.65, "TASK": 0.28, "r²SCAN": 0.83}]}, {"quantity": "the formation energy of charge −1, in eV, with atoms exchanged with their elements and the Fermi level at the valence edge of 4H-SiC", "methods_and_checks": ["Plane-wave PAW DFT, with waves that fade out about a cutoff of 510 eV and end at 561, the one k-point (¼, ¼, ¼) and 0.01 eV of Gaussian smearing. The meta-GGA r²SCAN and the screened hybrid HSE06 each relaxed all the atoms, at a fixed lattice. Each cell is a periodic stack of 200 to 350 atoms or so, and a charge's images are corrected for in a model of layered dielectrics. Each charge has the lowest form that a search found near that site with the charge kept at the defect. Where a level lies outside the stack's gap, one of its charges is only metastable, and may lie several eV over a form that gives its carrier to the bands. A layer's band edges are calculated apart, in the same functional on a k-mesh, and lined up by the potential at its inner atoms. They are the bulk material's, and lack a thin layer's confinement, though a monolayer's are those of the lone sheet. A crystal's have r²SCAN's shift from spin–orbit coupling, which nothing else has, and a glass's lie in the tails of its bands. Against 10 measured levels of dangling bonds at Si and SiC under SiO₂, HSE06 was 0.58 eV off on average (28% of the gap). That failed our check, as it did no better between like cases than predicting no change. On Si its +1/0 levels were on average 0.31 eV too low (28%), and its 0/−1 levels 0.13 eV too high (12%). On SiC those of a C adatom over a second-layer C, which may not be the measured centre, were 2.01 eV too high (62%). On the hollow site, which was tried afterwards, its +1/0 level was 0.43 eV too low (13%), and its 0/−1 level 0.92 eV too high (28%). Against 46 measured levels of main-group defects in bulk crystals, placed in the middle of such stacks' channels, HSE06 gave a value for 43, and was 0.13 eV off on average (7% of the gap). That missed our marks, but beat predicting no change between like cases. Against 24 measured levels of transition metals placed likewise, HSE06 was 0.18 eV off on average (13% of the gap). That passed our check. Against 9 measured levels in insulators, which are less surely assigned, HSE06 gave a value for 7, and was 0.54 eV off on average (8% of the insulator's calculated gap), mostly too low. That missed our marks, but beat predicting no change between like cases. Against 36 measured valence offsets at insulators, HSE06 was 0.73 eV off on average (36% of their size), mostly too low. That missed our marks, but beat predicting no change between like cases. HSE06's isotropic hyperfine couplings were a median of 22% from 9 measured ones. That missed our marks, but beat predicting no change between like cases."], "members": [{"member": "5.6 Å into the 4H-SiC from interface 1, the Si face, (0001), of 4H-SiC under SiO₂ (started beside C98)", "note": "In a cell of twice the area, charge −1 didn't stay at the defect or gave no result, so it may be bound only by the small cell.", "HSE06": 4.53, "HISS": 4.84, "r²SCAN": 4.01}, {"member": "4.7 Å into the 4H-SiC from interface 1, the Si face, (0001), of 4H-SiC under SiO₂ (started beside C128)", "HSE06": 4.21, "HISS": 4.59, "r²SCAN": 3.62}, {"member": "0.7 Å into the amorphous SiO₂ from interface 1, the Si face, (0001), of 4H-SiC under SiO₂ (started beside O261)", "note": "In a cell of twice the area, charge −1 didn't stay at the defect or gave no result, so it may be bound only by the small cell.", "HSE06": 0.01, "HISS": 0.29, "r²SCAN": -0.61}, {"member": "0.9 Å into the amorphous SiO₂ from interface 1, the Si face, (0001), of 4H-SiC under SiO₂ (started beside O233)", "note": "In HSE06's charge −1 the defect's rebonding has left C181 short of a bond, about 5 Å away and 0.6 Å into the amorphous SiO₂ from interface 1, the Si face, (0001), of 4H-SiC under SiO₂. In charge −1 an unpaired electron is centred there. A carrier on such an atom counts as staying at the defect, but the place given and the model of the images don't follow it there. In HSE06's charge 0, −1 and −2 the added atom has pushed one of the stack's own over 2 Å away. The place given is the added atom's, and the trap may lie several Å from it.", "r²SCAN": 0.01}, {"member": "2.7 Å into the amorphous SiO₂ from interface 1, the Si face, (0001), of 4H-SiC under SiO₂ (started beside O232)", "note": "In HSE06's charge 0 the added atom has pushed one of the stack's own over 2 Å away. The place given is the added atom's, and the trap may lie several Å from it.", "HSE06": 3.05, "HISS": 3.31, "r²SCAN": 2.37}, {"member": "2.9 Å into the amorphous SiO₂ from interface 1, the Si face, (0001), of 4H-SiC under SiO₂ (started beside O265)", "note": "In HSE06's charge 0 the added atom has displaced one of the stack's own, which leaves O261 as the interstitial. "}]}]}